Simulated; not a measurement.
{"formula": "As2Se3", "space_group": "P2_1/c", "property": "a dopant's or impurity's charge states, levels and formation energy", "of": {"defect": "P on Se's site", "site": ["Se", "4e", 0.1281, 0.6193, 0.5974]}, "series": ["Guests on Se's site in As2Se3 (P2_1/c)", "P on Se's site in different crystals"], "results": {"r²SCAN+rVV10": {"method": {"name": "r²SCAN+rVV10 supercell at one k-point, searched from several starting structures in PBEsol, corrected for its size, and set against HSE06's band edges, with the energies of the states that are stable or nearly so from a larger supercell of 120 atoms at four k-points", "program": "VASP 6.6.1 for the supercells and the alignment of the band edges, and our DFT code for the host's permittivities, gap in HSE06 and competing phases, with our own scripts for the search, the relaxations and the size correction", "known_error": "As it's run here, 23 levels of single acceptors were 0.20 eV from measured ones on average, or 48% of their mean depth, and mostly too deep. It gave no value for 1 more, which may be the harder ones. The tests of the method as it's run here weren't blind: the calculation, and our rules for which values count, were refined after results on those cases had been seen, though nothing was fitted to them. With earlier builds and no larger supercell, a blind test missed our pass mark on 15 acceptors, whose depths were 0.20 eV from measured ones on average (75% of the mean depth), and mostly too large. Formation energies were checked only for 8 interstitial 3d metals in Si, and were 0.43 eV (16%) from measured ones on average, and mostly too low.", "formation_energies": "They are VASP's, all raised by 0.01 eV, which is our DFT code's difference from it on single points at a charge of −1, each with its own elements. That is because VASP's PAW files here are lighter."}, "values": {"host_band_gap_in_HSE06_eV": 2.0, "stable_charges": [1, 0, -1], "transition_levels": [{"charges": "+1/0", "above_valence_band_eV": 0.85, "below_conduction_band_eV": 1.14}, {"charges": "0/-1", "above_valence_band_eV": 0.89, "below_conduction_band_eV": 1.1}], "formation_energy_with_fermi_level_at_valence_band_top_eV": {"+1": 0.27, "0": 1.13, "-1": 2.02}, "formation_energy_with_fermi_level_in_mid_gap_eV": 1.02, "growth_for_these_energies": {"favours_the_defect": "most", "chemical_potentials_from_elements_at_0_K_eV": {"P": 0.0, "Se": -0.23}, "in_equilibrium_with": ["elemental As", "elemental P"]}, "unpaired_electrons": {"+1": 0, "0": 1, "-1": 0}, "capture_of_a_carrier": {"check_of_the_relaxation_energy": {"method": "r²SCAN+rVV10 in VASP, on its own structures, corrected for each cell's size", "in_the_first_supercell_at_one_k_point_eV": 0.26, "in_120_atoms_with_four_k_points_eV": 0.25}, "charge_before": 0, "captures": "electron", "zero_phonon_line_eV": 1.1, "relaxation_energy_eV": 0.26, "mean_phonon_energy_meV": 24, "huang_rhys_factor": 11.0, "classical_barrier_to_nonradiative_capture_eV": 0.67, "emission_peak_if_radiative_eV": 0.84, "emission_width_at_300_K_eV": 0.28}}, "bader_charges": {"method": "Bader's partition of r²SCAN+rVV10's density in our DFT code, on VASP's structures and spins, in units of e. They are usually much smaller than formal charges.", "by_the_cell's_charge": {"+1": {"guest": 0.03, "atom_that_it_replaces": -0.33, "nearest_neighbours": [{"element": "As", "count": 2, "mean_charge": 0.45, "in_the_perfect_crystal": 0.54}, {"element": "Se", "count": 1, "mean_charge": -0.31, "in_the_perfect_crystal": -0.36}]}, "0": {"guest": -0.14, "atom_that_it_replaces": -0.33, "nearest_neighbours": [{"element": "As", "count": 3, "mean_charge": 0.46, "in_the_perfect_crystal": 0.54}]}, "−1": {"guest": -0.29, "atom_that_it_replaces": -0.33, "nearest_neighbours": [{"element": "As", "count": 3, "mean_charge": 0.44, "in_the_perfect_crystal": 0.54}]}}}, "second_code": {"method": "Our DFT code repeated the stable states in r²SCAN+rVV10 as single points on VASP's structures and spins, with its own PAW files and its own energies of the elements. It then searched each for a lower electronic state, with the spin free and the atoms held. The structures, the band edges, any change in a larger supercell and any hydrogen-like estimate are taken from the first calculation, so those aren't checked.", "levels_above_valence_band": {"(+1/0)": {"VASP_eV": 0.85, "dft_eV": 0.87, "difference_as_percent_of_the_gap": 0.9}, "(0/−1)": {"VASP_eV": 0.89, "dft_eV": 0.89, "difference_as_percent_of_the_gap": 0.1}}, "formation_energy_from_the_elements_in_mid_gap": {"VASP_eV": 1.24, "dft_eV": 1.25, "difference_as_percent": 0.8}, "search_by_charge": {"+1": "It found no state more than 0.05 eV lower.", "0": "It found no state more than 0.05 eV lower.", "−1": "It found no state more than 0.05 eV lower."}}, "g0w0": {"method": "Our DFT code ran G₀W₀ from r²SCAN, without spin–orbit coupling, on the host's own cell, with a k-mesh of 4×2×2, and on the defect's closed shells, with the supercell's 60 sites and one k-point. A closed shell's quasiparticle gives the level with the atoms held, and our own code corrects that for the cell's size, taking its charge as a point. VASP's energy of the relaxation that follows is added where an electron leaves, and subtracted where one arrives. A level that takes several electrons at once is the mean of its steps. These levels weren't converged in the cell's size or checked against measurements, and a d or f level can depend strongly on the functional from which G₀W₀ starts.", "host's_gap_eV": 2.13, "levels": {"(0/−1)": {"r²SCAN+rVV10's_level_as_percent_of_HSE06's_gap": 45, "G₀W₀'s_level_above_its_valence_band_eV": 0.97, "as_percent_of_its_gap": 45, "steps": [{"from_charge": -1, "to_charge": 0, "G₀W₀'s_level_with_the_atoms_held_eV": 0.72, "r²SCAN+rVV10's_relaxation_energy_eV": 0.27, "change_in_a_larger_supercell_eV": -0.03}]}}}}, "HSE06": {"method": {"name": "HSE06 supercell at one k-point, with the atoms relaxed from where r²SCAN+rVV10 left them after a search in PBEsol, and corrected for its size, with r²SCAN+rVV10's changes of energy in a larger supercell of 120 atoms at four k-points", "program": "Our DFT code, after the semilocal runs in VASP 6.6.1, with our own scripts for the search, the relaxations and the size correction", "known_error": "As it's run here, 22 levels of single acceptors were 0.12 eV from measured ones on average, or 29% of their mean depth. It gave no value for 2 more, which may be the harder ones. The tests of the method as it's run here weren't blind: the calculation, and our rules for which values count, were refined after results on those cases had been seen, though nothing was fitted to them."}, "values": {"host_band_gap_eV": 2.04, "stable_charges": [1, -1], "further_charges_may_be_stable": true, "transition_levels": [{"charges": "+1/-1", "above_valence_band_eV": 0.98, "below_conduction_band_eV": 1.06}]}}, "DD-RSH-CAM": {"method": {"name": "DD-RSH-CAM supercell at one k-point, with the atoms relaxed from where r²SCAN+rVV10 left them after a search in PBEsol, and corrected for its size, with r²SCAN+rVV10's changes of energy in a larger supercell of 120 atoms at four k-points", "program": "Our DFT code, after the semilocal runs in VASP 6.6.1, with our own scripts for the search, the relaxations and the size correction", "known_error": "As it's run here, 20 levels of single acceptors were 0.53 eV from measured ones on average, or 122% of their mean depth, and mostly too deep. We count that as a miss. It gave no value for 4 more, which may be the harder ones. The tests of the method as it's run here weren't blind: the calculation, and our rules for which values count, were refined after results on those cases had been seen, though nothing was fitted to them."}, "values": {"host_band_gap_eV": 2.16, "stable_charges": [1, -1], "further_charges_may_be_stable": true, "transition_levels": [{"charges": "+1/-1", "above_valence_band_eV": 1.04, "below_conduction_band_eV": 1.11}]}}}, "agreement": "The functionals r²SCAN+rVV10, HSE06 and DD-RSH-CAM agree that this defect can turn positive (a donor level) or negative (an acceptor level), but not on its charges: in r²SCAN+rVV10 it is stable at a charge of +1, 0 and −1; in HSE06 and DD-RSH-CAM at +1 and −1. A level counts here however deep it is, and needn't dope the crystal. Further charges may be stable in HSE06 and DD-RSH-CAM. The one level that can be compared is (+1/−1): HSE06 and DD-RSH-CAM put it 48% and 48% of the way up their gaps, and differ by under 1% of the gap. These results aren't independent: the hybrids start from r²SCAN+rVV10's structures and spins, or from each other's, and try no other charge, and r²SCAN+rVV10 takes HSE06's band edges.", "formation_energy_from_the_elements_in_mid_gap": {"about": "The guest comes from its element at 0 K, and any atom that it replaces returns to its own, so no compound limits their chemical potentials. The Fermi level is in the middle of HSE06's gap, and each method has its own lowest charge there. The elements have r²SCAN's structures and magnetic orders in each method, but for weak moments and moves worth under 0.05 eV, and any change that r²SCAN found in a larger supercell is added in each. Unless it's noted otherwise, the r²SCAN and rev-vdW-DF2 values are VASP's, shifted by our DFT code's difference from it on single points in r²SCAN. The HSE06 value comes from the same code and supercells as its levels, with no dispersion forces. The rev-vdW-DF2 value comes from single points in VASP on r²SCAN's structures and spins, at each charge within 0.5 eV of the lowest in r²SCAN. HSE06's and rev-vdW-DF2's formation energies haven't been checked against measurements.", "r²SCAN+rVV10": {"program": "VASP, shifted towards our DFT code", "charge": -1, "energy_eV": 1.25}, "HSE06": {"program": "our DFT code", "charge": -1, "energy_eV": 1.3, "by_charge_with_fermi_level_at_valence_band_top_eV": {"+1": 0.35, "−1": 2.32}}, "rev-vdW-DF2": {"program": "VASP, shifted towards our DFT code", "charge": -1, "energy_eV": 1.16}, "agreement": {"on_the_sign": "they agree", "spread_eV": 0.14, "spread_as_percent_of_the_mean_size": 11}}, "explaining_quantities": {"about": "These are for the first supercell, and the charges that came out stable, except those whose energy is only an estimate. Each functional relaxes from the last one's structure, and stops once it's predicted to gain under 8 meV more (16 in r²SCAN, after its first step), so distances may be a few hundredths of an Å off its own minimum, or still the last one's. One k-point can split bonds that should be equal, by as much as 6% for a soft centre in a narrow gap, and so a splitting of that size doesn't show a real distortion. A guest's move off its site may be false too. Orbitals are Kohn–Sham ones at the supercell's one k-point, which misses the band edges, and count from that functional's own valence-band top with no correction for the cell's charge, so they aren't transition levels. The nearest atoms needn't all be bonded.", "host_band_edges_on_r²SCAN+rVV10's_structure_with_the_mean_potentials_aligned": {"r²SCAN+rVV10": {"valence_band_top_eV": 0.0, "conduction_band_bottom_eV": 1.48}, "HSE06": {"valence_band_top_eV": -0.25, "conduction_band_bottom_eV": 1.75}}, "host_static_permittivity_in_r²SCAN_principal_values": [7.4, 12.0, 14.9], "r²SCAN+rVV10": {"moments_and_shares": "within VASP's atomic spheres", "nearest_atoms_of_the_replaced_atom_Å": {"As": [2.4, 2.42]}, "by_charge": {"+1": {"nearest_atoms_Å": {"Se": [2.29], "As": [2.34, 2.38]}, "guest_off_its_site_Å": 0.37, "largest_move_of_a_host_atom_Å": 1.03, "the_cell's_moment_μB": 0, "highest_filled_orbital": {"eV": -0.12, "percent_on_the_guest": 1}, "lowest_empty_orbital": {"eV": 1.22, "percent_on_the_guest": 3}}, "0": {"nearest_atoms_Å": {"As": [2.33, 2.34, 2.77]}, "guest_off_its_site_Å": 0.48, "largest_move_of_a_host_atom_Å": 0.26, "the_cell's_moment_μB": 1, "moment_on_the_guest_μB": 0.26, "highest_filled_orbital": {"eV": 0.0, "percent_on_the_guest": 18}, "lowest_empty_orbital": {"eV": 0.76, "percent_on_the_guest": 32}}, "-1": {"nearest_atoms_Å": {"As": [2.29, 2.32, 2.64]}, "guest_off_its_site_Å": 0.4, "largest_move_of_a_host_atom_Å": 0.32, "the_cell's_moment_μB": 0, "highest_filled_orbital": {"eV": 0.37, "percent_on_the_guest": 23}, "lowest_empty_orbital": {"eV": 1.61, "percent_on_the_guest": 1}}}}, "HSE06": {"moments_and_shares": "Hirshfeld's and Voronoi's, in our DFT code", "nearest_atoms_of_the_replaced_atom_Å": {"As": [2.38, 2.41]}, "by_charge": {"+1": {"nearest_atoms_Å": {"Se": [2.27], "As": [2.34, 2.37]}, "guest_off_its_site_Å": 0.36, "largest_move_of_a_host_atom_Å": 1.07, "the_cell's_moment_μB": 0, "highest_filled_orbital": {"eV": -0.11, "percent_on_the_guest": 1}, "lowest_empty_orbital": {"eV": 1.78, "percent_on_the_guest": 2}}, "-1": {"nearest_atoms_Å": {"As": [2.29, 2.32, 2.62]}, "guest_off_its_site_Å": 0.4, "largest_move_of_a_host_atom_Å": 0.33, "the_cell's_moment_μB": 0, "highest_filled_orbital": {"eV": 0.46, "percent_on_the_guest": 28}, "lowest_empty_orbital": {"eV": 2.19, "percent_on_the_guest": 1}}}}, "DD-RSH-CAM": {"moments_and_shares": "Hirshfeld's and Voronoi's, in our DFT code", "nearest_atoms_of_the_replaced_atom_Å": {"As": [2.38, 2.41]}, "by_charge": {"+1": {"nearest_atoms_Å": {"Se": [2.27], "As": [2.34, 2.38]}, "guest_off_its_site_Å": 0.36, "largest_move_of_a_host_atom_Å": 1.08, "the_cell's_moment_μB": 0, "highest_filled_orbital": {"eV": -0.11, "percent_on_the_guest": 2}, "lowest_empty_orbital": {"eV": 1.9, "percent_on_the_guest": 2}}, "-1": {"nearest_atoms_Å": {"As": [2.29, 2.32, 2.62]}, "guest_off_its_site_Å": 0.4, "largest_move_of_a_host_atom_Å": 0.33, "the_cell's_moment_μB": 0, "highest_filled_orbital": {"eV": 0.45, "percent_on_the_guest": 28}, "lowest_empty_orbital": {"eV": 2.32, "percent_on_the_guest": 1}}}}}, "structure": {"host": {"relaxed_in": "r²SCAN+rVV10", "relaxed_by": "our DFT code", "cell": {"a": 4.322, "b": 9.996, "c": 12.807, "beta": 109.2}, "sites": [["As", "4e", 0.108, 0.1757, 0.4892], ["As", "4e", 0.3747, 0.1973, 0.7645], ["Se", "4e", 0.1281, 0.6193, 0.5974], ["Se", "4e", 0.3178, 0.0911, 0.3468], ["Se", "4e", 0.4401, 0.702, 0.3782]], "starting_structure": "a measured one from the Crystallography Open Database"}, "defect_in_r²SCAN+rVV10": {"supercell_vectors_Å": [[0.0, 9.996, 0.0], [0.104, 0.0, 12.094], [12.967, 0.0, 0.006]], "the_16_nearest_atoms_from_the_guest_by_charge_Å": {"+1": [["Se", 1.51, 0.21, -1.71], ["As", -0.91, 1.99, -0.83], ["As", 1.43, 0.57, 1.82], ["Se", -2.24, 0.68, -2.46], ["Se", -0.51, -2.61, -2.19], ["As", -2.99, 0.47, 1.87], ["Se", 2.14, 2.73, 1.0], ["Se", -2.44, 2.63, 0.93], ["As", 3.28, 1.72, -0.83], ["Se", 1.61, -3.42, 0.45], ["Se", -0.04, 1.46, 3.55], ["Se", -0.38, -2.35, 3.17], ["Se", 4.22, -0.29, 0.15], ["Se", -2.73, -3.46, 0.45], ["Se", -4.5, -0.28, 0.16], ["As", -0.82, 1.61, -4.2]], "0": [["As", -0.25, 1.94, -1.25], ["As", 1.76, 0.64, 1.4], ["As", -2.26, 0.82, 1.38], ["Se", -1.68, 0.81, -2.9], ["Se", 0.13, -2.34, -2.53], ["Se", -1.76, 2.96, 0.4], ["Se", 0.2, -2.11, 2.82], ["Se", 0.52, 1.71, 3.21], ["Se", 2.47, 2.78, 0.46], ["Se", -3.85, -0.01, -0.24], ["Se", -2.15, -3.22, 0.08], ["Se", 2.21, -3.19, 0.08], ["Se", 2.69, 0.78, -2.84], ["As", 0.79, -4.21, 1.79], ["As", 4.05, 2.02, -1.21], ["As", 0.8, -4.41, -1.52]], "-1": [["As", -0.3, 1.96, -1.15], ["As", 1.66, 0.63, 1.49], ["As", -2.1, 0.66, 1.46], ["Se", -1.73, 0.78, -2.78], ["Se", 0.06, -2.37, -2.42], ["Se", -1.84, 2.89, 0.57], ["Se", 0.16, -2.12, 2.89], ["Se", 2.43, 2.76, 0.56], ["Se", 0.45, 1.75, 3.32], ["Se", -3.82, -0.1, -0.12], ["Se", 2.62, 0.74, -2.73], ["Se", 2.15, -3.27, 0.18], ["Se", -2.19, -3.29, 0.18], ["As", 3.99, 1.96, -1.1], ["As", 0.72, -4.26, 1.89], ["Se", 4.74, -0.07, -0.07]]}}}, "notes": {"on all the methods": ["Charges from +1 to −1 were calculated, in a supercell of 60 atoms whose images lie 10.0 Å apart. There, at one mean-value k-point, away from Γ, VASP relaxed 130 defect structures with PBEsol, and then, with r²SCAN+rVV10, the best at each charge that the defect held. A relaxation stops, often at its first step in the second functional, once it is predicted to gain under 4 meV more in the first or 8 meV in the second (16 after its first step), and that gain is counted. One that runs out of steps may have up to 50 meV left. The size correction (after Kumagai and Oba) uses a static permittivity of 7.4 to 14.9 by axis. Of the structures in PBEsol, 36 began from random distortions on the reported site, at charges of +1, 0 and −1, and one of these came to no usable end. Where PBEsol left other forms near the best there, the lowest few were relaxed in r²SCAN+rVV10 too. Last, two in PBEsol began from the best structure of a nearby charge. That stage, with its finds carried to nearby charges, lowered the first supercell's own state by 0.06 eV at 0. Each of three sites of Se had its own search through the charges. The numbers here are for the site Se1, on which the defect costs least in r²SCAN+rVV10, to within 0.05 eV, at a charge of +1.", "The levels on the other sites are only for information, and are from r²SCAN+rVV10's energies in the first supercell, counted from HSE06's valence-band top. On Se2 it costs 0.13 eV less in mid-gap, and has (+1/−1) at 0.73 eV. On Se3 it costs 0.03 eV more in mid-gap, and has (+2/+1) at 0.22 eV; (+1/0) at 0.39 eV; (0/−1) at 0.80 eV.", "Only the nearest neighbours are listed, so longer bonds may be left out.", "An element's sites are numbered in the order in which the structure lists them.", "Every value leaves out spin–orbit coupling, which in r²SCAN+rVV10 hardly changes the host's gap.", "The host was relaxed with its symmetry kept. On a coarser k-mesh that both codes took, VASP's gap with the supercell's PAW files differs from our DFT code's in HSE06 by −0.006 eV (−0.3%), and in DD-RSH-CAM by +0.011 eV (+0.5%).", "DD-RSH-CAM's share of exact exchange comes from the electronic permittivity in r²SCAN, and wasn't made self-consistent. Fitted to the screening in the random-phase approximation on r²SCAN's bands, its inverse range is 1.20 Å⁻¹.", "The search can still miss a lower structure. In 91 settled defects of a random sample, twelve further random starting structures at each charge that they held lowered the least energy at some Fermi level by over 0.1 eV in 11, in r²SCAN's first supercell. The median of those falls was 0.4 eV (17% of the gap), and the largest 1.9 eV. Counting unstable charges too, 27 of 424 states fell by over 0.1 eV. This record's values include no such further random structures.", "At a charge of 0, the stage with random starts replaced the search's earlier state, for a gain of under 0.5 eV. That earlier state didn't go on to any larger supercell or hybrid, where it could be the lower. ", "To scale any error here, 0.1 eV is 5% of this crystal's gap in HSE06. The tests and other runs of ours that the methods' notes cite mostly used earlier builds of the programs."], "on r²SCAN+rVV10": ["Aligned by the mean electrostatic potential, HSE06's valence-band top lies 0.25 eV below r²SCAN+rVV10's, and its conduction-band bottom 0.26 eV above r²SCAN+rVV10's, whose gap is 1.48 eV with the supercell's settings. Unless it is said below, a deep level stays put while those edges move, so its depth changes by that edge's shift.", "With r²SCAN+rVV10, VASP also relaxed the states that are stable or nearly so in a larger supercell, of 120 atoms whose images lie 15.7 Å apart, and corrected them likewise. That changed their energies by −0.01 eV at +1, 0.00 eV at 0, +0.07 eV at 0 with the hole trapped and −0.03 eV at −1. In that cell they and the perfect crystal were last relaxed with four k-points in place of one, which by itself changed their energies by up to 0.03 eV, except that a state with a trapped or a widely spread carrier kept one, and takes that change from a state without it. The results include those changes, while the structures and the relaxation that follows a capture are the first cell's. Any other charge takes the change of the nearest one that was repeated without a trapped carrier. Counting from the valence-band top, the first cell alone gave (+1/0) at 0.84 eV; (0/−1) at 0.92 eV.", "At a charge of −1, it has 3 As at 2.29 to 2.64 Å, where Se had 2 As at 2.39 to 2.42 Å, and lies 0.4 Å off the site. At a charge of 0, with one unpaired electron and 43% of the atoms' spin on one P, it has 3 As at 2.33 to 2.77 Å, where Se had 2 As at 2.39 to 2.42 Å, and lies 0.5 Å off the site. At a charge of +1, it has 1 Se at 2.29 Å and 2 As at 2.34 to 2.38 Å, where Se had 2 As at 2.39 to 2.42 Å, and lies 0.4 Å off the site, and one Se atom has moved 1.0 Å towards the defect's site.", "At a charge of 0 the defect can capture an electron from the conduction-band bottom, which frees 1.10 eV. The atoms then move, by 4.3 amu^½ Å in mass-weighted distance, and give 0.26 eV to phonons, so the emission peaks at 0.84 eV. Of that relaxation, 0.05 eV is the correction for the cell's size, mostly for the ions' polarisation beyond it. The motion and its forces are only those within the cell. By the forces that set off that motion, the phonons' mean energy is 24 meV, and so the Huang–Rhys factor is 11. That makes the band 0.19 eV wide at half its height in the cold, and 0.28 eV at 300 K. The two states' parabolas cross 0.67 eV up, which is the classical barrier to capture without light. Any error in HSE06's gap passes into these energies. Stiff modes rule the phonons' mean energy, so the Huang–Rhys factor is a lower bound. In our tests of an earlier version of this method in GaN, emission peaks were 0.15 to 0.9 eV too low, or 4 to 26% of its gap.", "The charge 0 is stable by only 0.02 eV, which is within this method's error, so it may not be stable at all.", "The chemical potentials rest on energies at 0 K in r²SCAN+rVV10, by our DFT code, of the elements, the host and any competing phases, each relaxed within its symmetry and searched for lower magnetic states in small cells. Those phases were picked from lists of known and predicted crystals by earlier calculations and learned potentials' estimates, so one may have been missed. Unmeasured cells that seem to be only the host with a little of the guest weren't counted."], "on HSE06": ["Our DFT code then relaxed the perfect cell and four of the defect's structures in HSE06, on the same lattice but without dispersion forces. The perfect cell's atoms moved by up to 0.03 Å, which gained 0.11 eV, and the defect's structures were given the same moves beforehand. The valence-band top and the gap of 2.04 eV are HSE06's by our DFT code for the crystal's own cell, whose atoms were relaxed likewise, but on a k-mesh and with its symmetry kept. That widened the gap by 0.04 eV.", "At each structure's end our DFT code searched for a lower electronic state, with the net spin free. The atoms were held in that search, so it can miss a state that is lower only once they have moved. For the states that count it found none more than 0.03 eV lower.", "With r²SCAN+rVV10, VASP also relaxed the states that are stable or nearly so in a larger supercell, of 120 atoms whose images lie 15.7 Å apart, and corrected them likewise. That changed their energies by −0.01 eV at +1, 0.00 eV at 0 and −0.03 eV at −1. In that cell they and the perfect crystal were last relaxed with four k-points in place of one, which by itself changed their energies by up to 0.03 eV, except that a state with a trapped or a widely spread carrier kept one, and takes that change from a state without it. HSE06 wasn't run in that cell, and its energies at those charges are given the same changes. Any other charge takes the change of the nearest one that was repeated without a trapped carrier. Where its own hole is spread and not trapped, that state takes the change of the one without it.", "As the Fermi level rises through the gap, the defect's charge goes from +1 to −1. (+1/−1) lies 0.98 eV above the valence-band top and 1.06 eV below the conduction-band bottom. It takes more than one electron at once, but there the charge 0 lies 0.04 eV higher, so near that a negative U isn't shown.", "Counting from the valence-band top, the study from r²SCAN+rVV10's energies, in HSE06's gap of 2.00 eV on r²SCAN's structure, has (+1/0) at 0.85 eV; (0/−1) at 0.89 eV.", "At a charge of −1, it has 3 As at 2.29 to 2.62 Å, where Se had 2 As at 2.38 to 2.41 Å, and lies 0.4 Å off the site. At a charge of +1, it has 1 Se at 2.27 Å and 2 As at 2.34 to 2.37 Å, where Se had 2 As at 2.38 to 2.41 Å, and lies 0.4 Å off the site, and one Se atom has moved 1.1 Å towards the defect's site.", "The defect's own relaxation in HSE06 gained 0.02 eV at +1, 0.02 eV at 0 and 0.01 eV at −1.", "The following capture's numbers are only for information, and aren't settled, since one of its two states isn't counted as stable. At a charge of 0 the defect can capture an electron from the conduction-band bottom, which frees 1.09 eV. The atoms then move, by 4.4 amu^½ Å in mass-weighted distance, and give 0.28 eV to phonons, so the emission peaks at 0.81 eV. Of that relaxation, 0.06 eV is the correction for the cell's size, mostly for the ions' polarisation beyond it. The motion and its forces are only those within the cell. By the forces that set off that motion, the phonons' mean energy is 26 meV, and so the Huang–Rhys factor is 11. That makes the band 0.20 eV wide at half its height in the cold, and 0.30 eV at 300 K. The two states' parabolas cross 0.58 eV up, which is the classical barrier to capture without light. Any error in HSE06's gap passes into these energies. This capture is at the level (0/−1), 0.94 eV above the valence-band top and 1.09 eV below the conduction-band bottom. That isn't among the levels above, since the state at a charge of 0 misses being stable by 0.04 eV where it comes nearest. In that state, with one unpaired electron and 50% of the atoms' spin on one P, it has 3 As at 2.32 to 2.79 Å, where Se had 2 As at 2.38 to 2.41 Å, and lies 0.5 Å off the site."], "on DD-RSH-CAM": ["Our DFT code then relaxed the perfect cell and four of the defect's structures in DD-RSH-CAM, on the same lattice but without dispersion forces. The perfect cell's atoms moved by up to 0.03 Å, which gained 0.12 eV, and the defect's structures were given the same moves beforehand. The valence-band top and the gap of 2.16 eV are DD-RSH-CAM's by our DFT code for the crystal's own cell, whose atoms were relaxed likewise, but on a k-mesh and with its symmetry kept. That widened the gap by 0.04 eV. DD-RSH-CAM's share of exact exchange falls from 100% at short range to 11% at long range, which is the inverse of the crystal's electronic permittivity, and is half way between at 0.4 Å.", "At each structure's end our DFT code searched for a lower electronic state, with the net spin free. The atoms were held in that search, so it can miss a state that is lower only once they have moved. For the states that count it found none more than 0.03 eV lower.", "With r²SCAN+rVV10, VASP also relaxed the states that are stable or nearly so in a larger supercell, of 120 atoms whose images lie 15.7 Å apart, and corrected them likewise. That changed their energies by −0.01 eV at +1, 0.00 eV at 0 and −0.03 eV at −1. In that cell they and the perfect crystal were last relaxed with four k-points in place of one, which by itself changed their energies by up to 0.03 eV, except that a state with a trapped or a widely spread carrier kept one, and takes that change from a state without it. DD-RSH-CAM wasn't run in that cell, and its energies at those charges are given the same changes. Any other charge takes the change of the nearest one that was repeated without a trapped carrier. Where its own hole is spread and not trapped, that state takes the change of the one without it.", "As the Fermi level rises through the gap, the defect's charge goes from +1 to −1. (+1/−1) lies 1.04 eV above the valence-band top and 1.11 eV below the conduction-band bottom. It takes more than one electron at once, but there the charge 0 lies 0.03 eV higher, so near that a negative U isn't shown.", "Counting from the valence-band top, the study from r²SCAN+rVV10's energies, in HSE06's gap of 2.0 eV, has (+1/0) at 0.85 eV; (0/−1) at 0.89 eV. That puts (+1/0) 1.14 eV and (0/−1) 1.10 eV below HSE06's conduction-band bottom.", "At a charge of −1, it has 3 As at 2.29 to 2.62 Å, where Se had 2 As at 2.38 to 2.41 Å, and lies 0.4 Å off the site. At a charge of +1, it has 1 Se at 2.27 Å and 2 As at 2.34 to 2.38 Å, where Se had 2 As at 2.38 to 2.41 Å, and lies 0.4 Å off the site, and one Se atom has moved 1.1 Å towards the defect's site.", "The defect's own relaxation in DD-RSH-CAM gained 0.02 eV at +1, 0.02 eV at 0 and 0.01 eV at −1.", "The following capture's numbers are only for information, and aren't settled, since one of its two states isn't counted as stable. At a charge of 0 the defect can capture an electron from the conduction-band bottom, which frees 1.14 eV. The atoms then move, by 4.4 amu^½ Å in mass-weighted distance, and give 0.28 eV to phonons, so the emission peaks at 0.86 eV. Of that relaxation, 0.06 eV is the correction for the cell's size, mostly for the ions' polarisation beyond it. The motion and its forces are only those within the cell. By the forces that set off that motion, the phonons' mean energy is 26 meV, and so the Huang–Rhys factor is 11. That makes the band 0.20 eV wide at half its height in the cold, and 0.30 eV at 300 K. The two states' parabolas cross 0.65 eV up, which is the classical barrier to capture without light. Any error in DD-RSH-CAM's gap passes into these energies. This capture is at the level (0/−1), 1.02 eV above the valence-band top and 1.14 eV below the conduction-band bottom. That isn't among the levels above, since the state at a charge of 0 misses being stable by 0.03 eV where it comes nearest. In that state, with one unpaired electron and 49% of the atoms' spin on one P, it has 3 As at 2.32 to 2.79 Å, where Se had 2 As at 2.38 to 2.41 Å, and lies 0.5 Å off the site."]}, "run_times": ["HSE06 single point, with a search for lower states, in our DFT code, 2 runs (60 atoms): 129 to 222 s each on 8 vCPUs (AMD EPYC, Intel Xeon).", "HSE06 relaxation, with a search for lower states, in our DFT code (60 atoms): 16 s on one H200.", "HSE06 band edges of the host in our DFT code (20 atoms): 18 s on 16 vCPUs (AMD EPYC).", "HSE06 relaxation of the host's own cell in our DFT code (20 atoms): 133 s on 8 vCPUs (Intel Xeon).", "HSE06 band edges of the host in our DFT code (20 atoms): 52 s on 8 vCPUs (AMD EPYC).", "HSE06 relaxation, with a search for lower states, in our DFT code, 4 runs (60 atoms): 389 to 1,832 s each on 8 vCPUs (AMD EPYC, Intel Xeon).", "DD-RSH-CAM single point, with a search for lower states, in our DFT code, 2 runs (60 atoms): 384 to 392 s each on 8 vCPUs (AMD EPYC, Intel Xeon).", "DD-RSH-CAM relaxation, with a search for lower states, in our DFT code, 5 runs (60 atoms): 313 to 1,065 s each on 8 vCPUs (AMD EPYC).", "DD-RSH-CAM band edges of the host in our DFT code (20 atoms): 24 s on 16 vCPUs (AMD EPYC).", "DD-RSH-CAM relaxation of the host's own cell in our DFT code (20 atoms): 84 s on 8 vCPUs (AMD EPYC).", "DD-RSH-CAM band edges of the host in our DFT code (20 atoms): 127 s on 8 vCPUs (Intel Xeon).", "HSE06 single point of a reference in our DFT code, 2 runs (3 to 4 atoms): 9 to 17 s each on 8 vCPUs (AMD EPYC).", "r²SCAN+rVV10 single point, with a search for lower states, in our DFT code, 4 runs (60 atoms): 65 to 195 s each on 8 vCPUs (AMD EPYC, Intel Xeon).", "r²SCAN+rVV10 single point of a reference in our DFT code, 2 runs (3 to 4 atoms): 3 to 10 s each on 8 vCPUs (AMD EPYC, Intel Xeon).", "G₀W₀ of the host in our DFT code (20 atoms): 68 s on 16 vCPUs (Intel Xeon).", "G₀W₀ of a doped supercell in our DFT code (60 atoms): 401 s on 16 vCPUs (Intel Xeon)."]}